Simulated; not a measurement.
{"formula": "Pd2PtSb", "space_group": "F-43m", "property": "plasma frequency and Fermi velocity", "method": {"name": "r²SCAN", "program": "The DFT code and BoltzTraP2 26.3.1", "known_error": "In our tests on 28 metals, its plasma frequencies missed the measured ones by 13% in the median and were mostly too high, most of all in the magnets Fe and FeSn, at 1.7 and 2.6 times the measured."}, "notes": ["BoltzTraP2 interpolated the bands from 120 irreducible k-points. The sums over the Fermi surface are at 300 K, without spin–orbit coupling. The plasma frequency is Drude's, unscreened. All electrons are taken to have one mean free path λ, which isn't calculated. Correlations that make electrons heavier are left out."], "values": {"plasma_frequency_eV": 7.12, "rms_fermi_velocity_1e5_m_per_s": 7.98, "resistivity_times_mean_free_path_1e-16_ohm_m2": 7.96}, "structure": {"cell": {"a": 6.404}, "sites": [["Pd", "4a", 0, 0, 0], ["Pd", "4c", 0.25, 0.25, 0.25], ["Pt", "4b", 0.5, 0.5, 0.5], ["Sb", "4d", 0.75, 0.75, 0.75]], "relaxed_in": "r²SCAN", "starting_structure": "a calculated one from the Open Quantum Materials Database"}, "ground_state": {"method": "r²SCAN", "program": "dft", "energy_above_hull_meV_per_atom": 78, "magnetic_order": "none"}, "notes_on_the_results": {"notes": ["On their own k-mesh, these sums have 0.50 states per eV and atom at the Fermi level."]}, "run_times": {"this_property": ["r²SCAN single point with band energies, 3 runs (4 atoms, 9×9×9 k-mesh): from 10 s (bands at 320 k-points) to 15 s (bands at 120 k-points) on 4 vCPUs, summing to 37 s.", "BoltzTraP2, band interpolation and Boltzmann transport, 2 runs (4 atoms, 3 bands): 7 s (47 irreducible k-points) and 7 s (120 irreducible k-points) on 4 vCPUs (AMD EPYC).", "Together these used 3.4 vCPU-minutes."]}}